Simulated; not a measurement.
{"formula": "CaYMg2", "space_group": "Fm-3m", "property": "plasma frequency and Fermi velocity", "method": {"name": "r²SCAN", "program": "The DFT code and BoltzTraP2 26.3.1", "known_error": "In our tests on 28 metals, its plasma frequencies missed the measured ones by 13% in the median and were mostly too high, most of all in the magnets Fe and FeSn, at 1.7 and 2.6 times the measured."}, "notes": ["BoltzTraP2 interpolated the bands from 72 irreducible k-points. The sums over the Fermi surface are at 300 K, without spin–orbit coupling. The plasma frequency is Drude's, unscreened. All electrons are taken to have one mean free path λ, which isn't calculated. Correlations that make electrons heavier are left out."], "caution": "The crystal's structure or ground state is in some doubt; see the notes after the results.", "values": {"plasma_frequency_eV": 4.43, "rms_fermi_velocity_1e5_m_per_s": 5.41, "resistivity_times_mean_free_path_1e-16_ohm_m2": 14.3}, "structure": {"cell": {"a": 7.765}, "sites": [["Ca", "4a", 0, 0, 0], ["Y", "4b", 0.5, 0.5, 0.5], ["Mg", "8c", 0.25, 0.25, 0.25]], "relaxed_in": "r²SCAN", "starting_structure": "a calculated one from the Alexandria database"}, "ground_state": {"method": "r²SCAN", "program": "dft", "energy_above_hull_meV_per_atom": 30, "magnetic_order": "none"}, "notes_on_the_results": {"notes": ["On their own k-mesh, these sums have 0.75 states per eV and atom at the Fermi level.", "The remaining notes are on the crystal's structure and ground state.", "Another structure of this formula, one from Alexandria in space group P4/mmm, lies 18 meV per atom below the crystal."]}, "run_times": {"this_property": ["r²SCAN single point with band energies, 3 runs (4 atoms, 7×7×7 k-mesh): from 5 s (bands at 35 k-points) to 14 s (bands at 320 k-points) on 4 vCPUs (Intel Xeon), summing to 27 s.", "BoltzTraP2, band interpolation and Boltzmann transport, 2 runs (4 atoms, 4 bands): 6 s (35 irreducible k-points) and 6 s (72 irreducible k-points) on 4 vCPUs (Intel Xeon).", "Together these used 2.6 vCPU-minutes."]}}